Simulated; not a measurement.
{"material": "amorphous SiO₂/largely crystalline HfO₂ with an oxide layer of 75% Lu and 25% P", "family": "dipole layers between amorphous silica and largely crystalline hafnia", "design": {"dopant": "Lu", "codopant": "P", "share": 25}, "added_cations_1e14_per_cm2": {"Lu": 5.44, "P": 1.81}, "method": "Learned potentials made this structure. NEP89 quenched the two films, and PET-MAD relaxed them, and then, with every mass set to 25 u, melted the middle of the stack at 5000 K, held it at 3200 K for 4.5 ps, cooled it to 1400 K in 9 ps and then to 100 K, and relaxed it. r²SCAN at 500 eV (PAW, Γ point, dipole correction) then relaxed it for up to 12 steps, towards 0.12 eV/Å. Atoms tagged 0 stayed where the potentials put them, and those tagged 2 moved as one body. The undoped stacks' and crystalline oxides' values were calculated beforehand in the DFT code, with the same PAW files. A threshold shift is the vacuum step of a blank, which is the same stack with a layer of HfO₂, less this stack's. In trials with P alone, no chain of bonds joined the silica to the hafnia in 3 of 16 cells. The shift of such a cell is that of two separate faces with the oxide between them, and not of a bonded gate stack.", "check_against_measurements": "This method missed its check: for six elements, differences between mean shifts were 0.32 V off, where 0.25 was allowed and predicting no change gives 0.44. That supports a large change's direction, and not its size. The other quantities are unchecked. No measured shift was compared for Lu. No measured shift was compared for P.", "limits": "There is no silicon channel, gate metal or fixed charge, and the layer was put at the interface by hand. The potentials have no explicit long-range electrostatics. PET-MAD's energies favour large dipoles more than r²SCAN's do, so it probably exaggerates differences between layers. The slab's free faces can set its gap. The melt's height is fixed by an assumed volume for each oxide, which the added thickness mostly repeats.", "note": "This is one small glass. Its step scatters from glass to glass by 0.6 to 1.2 V, depending on the layer, so only the mean of many is a prediction. A state's shares are as the DFT code divides it among the atoms, and another division would give other shares.", "zero_of_the_shifts": "The blank only adds HfO₂ to HfO₂, which should shift nothing, yet its vacuum step lies 0.26 ± 0.05 V from that of the stack with no layer, for an unknown cause. So the zero of these shifts is unsure by about that much, and those from the blank were mostly more negative than the measured ones.", "threshold_shift_of_all_cells_V": {"mean": -0.301, "standard_error": 0.088, "cells": 125, "mean_from_the_stack_with_no_layer": -0.046}, "r2SCAN": {"vacuum_step_hafnia_less_silica_eV": -1.696, "slab_gap_eV": 4.023, "highest_filled_state_shares": {"O": 0.91, "Si": 0.02, "Hf": 0.0, "Lu": 0.06, "P": 0.0}, "lowest_empty_state_shares": {"O": 0.41, "Si": 0.0, "Hf": 0.57, "Lu": 0.02, "P": 0.0}, "threshold_shift_V": 1.149, "largest_force_left_eV_per_angstrom": 0.113, "dopants": {"Lu": {"effective_coordination_number": 4.67, "oxygen_bond_angstrom": 2.167, "share_of_its_oxygens_on_Si": 0.54, "share_of_its_oxygens_on_Hf": 0.42}, "P": {"effective_coordination_number": 3.95, "oxygen_bond_angstrom": 1.534, "share_of_its_oxygens_on_Si": 0.12, "share_of_its_oxygens_on_Hf": 0.25}}, "Si_O_Si_bridges": 39, "oxygens_on_one_Si": 18, "O_O_bonds": 0}, "structure_from_the_learned_potentials": {"cell_angstrom": [10.5, 10.5, 29.0], "elements": "O O Si Si O O O O O Si O O O Si Si Si O O Si O Si O O Si O Si O Si O O O O O O O Si Si O Si O Si Si Si O O O Si Si O Si O O O O Si O O Si O O O O O O Si O O O O O Si O Hf O O O O Hf Hf Hf O O O O O Hf O Hf O Hf O O O O Hf Hf O O Hf O O O Hf Hf Hf O O O O Hf O O Hf O O Hf Hf O O O O O O O O Hf O Hf O O O O Hf O O O Hf Hf O Hf O O Hf O O O Lu O O O O P O O P O Lu O O Lu O Lu Lu O Lu O", "tags": "0101110001010011111010110011101101100000001000010100000110111011010100112212122211112121211122221212111212221122211211221221111211121221222112121111111111111111111111", "positions_angstrom": [[4.548, 9.423, 6.055], [9.853, 3.473, 9.135], [1.286, 8.733, 8.664], [0.716, 2.655, 9.438], [1.826, 3.792, 9.612], [3.432, 0.712, 10.202], [8.358, 1.677, 8.225], [8.595, 7.397, 7.518], [8.01, 4.345, 7.33], [4.267, 6.66, 10.05], [7.079, 8.586, 5.565], [7.89, 3.9, 11.112], [4.397, 6.359, 8.442], [4.321, 5.8, 6.945], [4.478, 9.734, 18.066], [1.946, 0.37, 10.732], [8.909, 8.66, 9.847], [0.851, 9.389, 15.21], [8.681, 5.254, 11.318], [0.946, 1.65, 8.207], [9.347, 7.353, 9.002], [2.76, 8.645, 7.976], [5.913, 1.41, 9.473], [2.86, 4.1, 10.83], [8.089, 6.135, 5.339], [7.242, 4.876, 5.986], [7.692, 6.191, 12.38], [4.352, 1.878, 9.551], [2.174, 3.767, 12.252], [6.336, 0.711, 5.083], [4.99, 1.785, 14.955], [5.368, 5.12, 13.375], [6.229, 2.314, 7.122], [9.877, 9.498, 12.263], [1.512, 2.019, 14.555], [0.662, 1.818, 6.596], [0.393, 9.435, 5.989], [3.767, 2.085, 8.057], [6.037, 2.273, 5.525], [2.039, 2.406, 6.02], [8.977, 3.139, 7.794], [6.831, 1.205, 8.123], [8.73, 9.629, 11.148], [0.237, 0.528, 5.69], [6.647, 10.227, 7.502], [4.456, 2.57, 5.384], [3.451, 2.866, 6.64], [1.563, 7.862, 15.02], [1.895, 8.942, 5.547], [6.031, 6.255, 12.459], [9.952, 2.892, 6.511], [6.951, 3.549, 5.013], [3.434, 4.455, 6.922], [9.718, 8.455, 5.396], [8.378, 7.651, 5.931], [2.096, 10.378, 12.25], [0.922, 1.644, 10.707], [3.227, 8.516, 6.402], [6.094, 9.168, 18.068], [9.926, 5.1, 12.4], [3.879, 8.13, 10.512], [3.613, 6.975, 6.075], [0.151, 7.039, 15.163], [6.526, 10.223, 14.31], [6.135, 9.835, 6.005], [8.947, 6.082, 9.949], [0.512, 7.299, 8.841], [8.463, 0.632, 10.695], [0.296, 9.447, 7.602], [5.799, 5.492, 6.379], [7.025, 8.855, 13.498], [1.322, 9.606, 9.98], [1.534, 0.161, 22.457], [5.368, 8.916, 21.978], [6.369, 6.968, 20.288], [0.165, 0.165, 23.93], [0.988, 7.221, 20.147], [9.371, 1.911, 23.557], [1.533, 7.161, 22.456], [9.371, 8.91, 23.56], [6.627, 3.751, 20.344], [1.162, 5.349, 18.143], [8.586, 10.266, 16.75], [3.895, 10.261, 16.663], [5.414, 7.164, 23.936], [7.704, 0.087, 18.538], [8.225, 0.161, 23.985], [10.447, 9.149, 19.834], [2.646, 1.911, 22.173], [5.206, 5.347, 19.889], [3.557, 5.867, 18.877], [9.756, 4.157, 14.855], [0.166, 7.164, 23.93], [8.225, 3.662, 23.984], [4.118, 8.91, 23.561], [6.782, 7.162, 22.462], [4.184, 10.386, 13.644], [0.118, 5.417, 21.973], [0.546, 1.894, 19.693], [7.894, 1.912, 22.174], [8.756, 5.8, 19.168], [6.782, 0.34, 20.365], [2.736, 3.978, 18.28], [1.533, 3.662, 22.456], [9.582, 8.679, 16.315], [8.225, 7.16, 23.987], [5.414, 0.163, 23.935], [7.894, 5.412, 22.173], [8.588, 3.358, 16.863], [5.482, 1.855, 19.898], [7.896, 8.911, 22.174], [5.414, 3.663, 23.936], [4.118, 5.411, 23.562], [6.382, 5.339, 18.195], [4.208, 3.467, 19.549], [4.118, 1.91, 23.563], [7.848, 3.9, 18.684], [0.444, 8.562, 17.94], [0.119, 8.916, 21.974], [5.368, 5.416, 21.979], [1.485, 3.725, 20.271], [0.165, 3.663, 23.928], [2.973, 3.662, 23.984], [4.365, 0.557, 19.023], [1.728, 2.196, 18.019], [2.182, 7.3, 18.213], [5.903, 1.514, 12.667], [6.783, 0.16, 22.463], [3.554, 8.579, 18.714], [2.467, 7.406, 16.275], [6.89, 2.018, 18.383], [2.973, 0.161, 23.985], [0.065, 5.279, 19.835], [0.118, 1.916, 21.971], [2.647, 8.912, 22.17], [1.322, 0.11, 20.321], [9.37, 5.411, 23.558], [6.782, 3.662, 22.462], [5.367, 1.917, 21.978], [0.595, 3.392, 13.4], [8.524, 8.726, 19.306], [2.972, 7.161, 23.983], [7.331, 7.286, 18.52], [2.646, 5.412, 22.172], [8.364, 7.251, 16.826], [5.638, 6.291, 10.898], [9.002, 6.255, 14.188], [9.578, 0.552, 19.256], [3.743, 3.604, 16.538], [9.844, 2.01, 12.937], [7.348, 9.188, 11.965], [8.369, 3.73, 15.413], [9.574, 3.391, 19.566], [5.758, 7.747, 13.253], [5.393, 0.747, 13.865], [8.245, 8.286, 14.382], [5.469, 3.908, 15.039], [2.291, 7.707, 13.627], [3.175, 5.659, 10.715], [7.862, 2.065, 12.0], [7.488, 5.022, 15.318], [2.979, 1.546, 16.108], [3.579, 8.748, 12.462], [4.19, 3.198, 10.485], [0.47, 0.196, 13.523], [7.57, 2.737, 14.584]]}, "structure_after_r2SCAN": {"cell_angstrom": [10.5, 10.5, 29.0], "elements": "O O Si Si O O O O O Si O O O Si Si Si O O Si O Si O O Si O Si O Si O O O O O O O Si Si O Si O Si Si Si O O O Si Si O Si O O O O Si O O Si O O O O O O Si O O O O O Si O Hf O O O O Hf Hf Hf O O O O O Hf O Hf O Hf O O O O Hf Hf O O Hf O O O Hf Hf Hf O O O O Hf O O Hf O O Hf Hf O O O O O O O O Hf O Hf O O O O Hf O O O Hf Hf O Hf O O Hf O O O Lu O O O O P O O P O Lu O O Lu O Lu Lu O Lu O", "tags": "0101110001010011111010110011101101100000001000010100000110111011010100112212122211112121211122221212111212221122211211221221111211121221222112121111111111111111111111", "positions_angstrom": [[4.548, 9.423, 6.055], [9.859, 3.48, 9.129], [1.286, 8.733, 8.664], [0.73, 2.674, 9.424], [1.836, 3.814, 9.591], [3.452, 0.732, 10.21], [8.358, 1.677, 8.225], [8.595, 7.397, 7.518], [8.01, 4.345, 7.33], [4.298, 6.67, 10.035], [7.079, 8.586, 5.565], [7.894, 3.92, 11.096], [4.397, 6.359, 8.442], [4.321, 5.8, 6.945], [4.603, 9.644, 17.91], [1.957, 0.392, 10.71], [8.925, 8.681, 9.816], [0.978, 9.331, 15.118], [8.704, 5.264, 11.31], [0.946, 1.65, 8.207], [9.352, 7.36, 8.994], [2.76, 8.645, 7.976], [5.92, 1.413, 9.472], [2.884, 4.132, 10.793], [8.089, 6.135, 5.339], [7.242, 4.876, 5.986], [7.719, 6.197, 12.376], [4.366, 1.895, 9.544], [2.23, 3.784, 12.224], [6.336, 0.711, 5.083], [5.109, 1.766, 14.954], [5.43, 5.128, 13.364], [6.229, 2.314, 7.122], [9.894, 9.514, 12.231], [1.564, 2.012, 14.503], [0.662, 1.818, 6.596], [0.393, 9.435, 5.989], [3.767, 2.085, 8.057], [6.037, 2.273, 5.525], [2.039, 2.406, 6.02], [8.977, 3.139, 7.794], [6.831, 1.205, 8.123], [8.752, 9.651, 11.109], [0.237, 0.528, 5.69], [6.647, 10.227, 7.502], [4.456, 2.57, 5.384], [3.451, 2.866, 6.64], [1.676, 7.798, 14.901], [1.895, 8.942, 5.547], [6.061, 6.265, 12.429], [9.952, 2.892, 6.511], [6.951, 3.549, 5.013], [3.434, 4.455, 6.922], [9.718, 8.455, 5.396], [8.378, 7.651, 5.931], [2.109, 10.388, 12.226], [0.944, 1.67, 10.697], [3.227, 8.516, 6.402], [6.224, 9.101, 17.881], [9.944, 5.098, 12.386], [3.964, 8.16, 10.462], [3.613, 6.975, 6.075], [0.254, 6.996, 15.026], [6.567, 10.212, 14.25], [6.135, 9.835, 6.005], [8.95, 6.097, 9.946], [0.512, 7.299, 8.841], [8.498, 0.66, 10.677], [0.296, 9.447, 7.602], [5.799, 5.492, 6.379], [7.072, 8.849, 13.437], [1.332, 9.624, 9.968], [1.674, 0.091, 22.294], [5.508, 8.846, 21.815], [6.52, 6.887, 20.115], [0.305, 0.095, 23.767], [1.121, 7.149, 20.008], [9.51, 1.841, 23.395], [1.673, 7.092, 22.293], [9.51, 8.84, 23.397], [6.772, 3.677, 20.182], [1.285, 5.286, 18.01], [8.753, 10.224, 16.602], [3.97, 10.142, 16.524], [5.554, 7.094, 23.773], [7.82, 0.022, 18.366], [8.365, 0.091, 23.823], [10.558, 9.091, 19.695], [2.785, 1.841, 22.011], [5.346, 5.27, 19.731], [3.695, 5.783, 18.725], [9.828, 4.138, 14.819], [0.306, 7.094, 23.768], [8.365, 3.592, 23.822], [4.258, 8.84, 23.398], [6.922, 7.092, 22.299], [4.188, 10.429, 13.655], [0.258, 5.347, 21.81], [0.649, 1.814, 19.548], [8.033, 1.842, 22.011], [8.884, 5.724, 18.987], [6.916, 0.27, 20.204], [2.837, 3.903, 18.176], [1.673, 3.592, 22.294], [9.748, 8.623, 16.23], [8.365, 7.091, 23.824], [5.554, 0.093, 23.772], [8.034, 5.342, 22.01], [8.704, 3.144, 16.736], [5.606, 1.777, 19.738], [8.036, 8.841, 22.011], [5.554, 3.593, 23.774], [4.257, 5.341, 23.4], [6.502, 5.252, 18.024], [4.337, 3.396, 19.419], [4.258, 1.84, 23.4], [7.975, 3.823, 18.524], [0.604, 8.514, 17.826], [0.259, 8.846, 21.811], [5.507, 5.346, 21.816], [1.608, 3.651, 20.119], [0.305, 3.593, 23.766], [3.113, 3.592, 23.822], [4.502, 0.482, 18.851], [1.84, 2.104, 17.893], [2.325, 7.23, 18.097], [5.906, 1.503, 12.613], [6.923, 0.09, 22.3], [3.715, 8.486, 18.604], [2.57, 7.328, 16.162], [6.992, 1.942, 18.228], [3.113, 0.091, 23.822], [0.183, 5.212, 19.68], [0.258, 1.846, 21.809], [2.787, 8.842, 22.007], [1.445, 0.043, 20.166], [9.51, 5.341, 23.396], [6.922, 3.592, 22.299], [5.507, 1.847, 21.816], [0.652, 3.398, 13.352], [8.655, 8.643, 19.105], [3.112, 7.091, 23.821], [7.467, 7.199, 18.337], [2.785, 5.342, 22.009], [8.521, 7.146, 16.644], [5.665, 6.267, 10.873], [9.002, 6.235, 14.213], [9.686, 0.477, 19.125], [3.806, 3.55, 16.436], [9.903, 2.025, 12.887], [7.363, 9.201, 11.905], [8.458, 3.623, 15.323], [9.692, 3.329, 19.422], [5.79, 7.759, 13.206], [5.439, 0.741, 13.828], [8.291, 8.278, 14.308], [5.526, 3.898, 15.012], [2.43, 7.637, 13.526], [3.184, 5.696, 10.702], [7.899, 2.09, 12.009], [7.54, 4.894, 15.339], [3.05, 1.456, 16.0], [3.635, 8.804, 12.388], [4.215, 3.235, 10.449], [0.493, 0.202, 13.492], [7.678, 2.677, 14.427]]}, "run_times": ["melt and quench of 2 cells with the learned potential PET-MAD, 64 runs (166 atoms): 4,031 to 7,036 s each on 4 vCPUs (AMD EPYC).", "r²SCAN relaxation, 126 runs (166 atoms): 109 to 1,159 s each on 16 vCPUs (AMD EPYC, Intel Xeon).", "HSE06 single point, 4 runs (166 atoms): 487 to 1,197 s each on 16 vCPUs (AMD EPYC, Intel Xeon)."]}